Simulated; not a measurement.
{"formula": "Hf3Ti4", "space_group": "P6_3/m", "property": "relaxed structure and formation energy", "method": {"name": "r²SCAN", "program": "dft", "known_error": "On alloys and other crystals with few anions or none in our tests, it missed measured formation enthalpies by 0.05 eV per atom and volumes by 1.5% on average. Its competing phases and elements may have used any of our builds. Put on one zero, their energies agreed within 0.13 meV per atom in nine of ten, but about one magnetic run in fifty ended in another state."}, "notes": ["A learned potential took the relaxation's first steps, and DFT finished it. No distortion of lower symmetry was looked for, except any that an order of spins or orbitals brings, so the crystal may be unstable against one.", "The values with spin–orbit coupling rest on a further run, with no atom moved. All the others leave it out.", "The hull is built from a list of measured and predicted phases of these elements, in the same method. Most of those were relaxed by a learned potential and then loosely by DFT, which in a few left the potential's cell as it was.", "In our tests the cohesive energies of 22 transition metals missed by 0.4 eV per atom on average, and a compound carries its elements' errors in proportion.", "The states at the Fermi level are averaged over about 0.1 eV.", "A label such as Ti1 counts that element's sites, in the structure's order.", "The formation energy is relative to hcp Hf and ω-Ti (lower in r²SCAN than its usual form).", "Our list of phases has no other structure of this formula, so none was compared."], "values": {"formation_energy_eV_per_atom": 0.035, "energy_above_hull_meV_per_atom": 50, "cohesive_energy_eV_per_atom": 5.37, "band_gap_eV": 0.0, "states_at_fermi_level_per_eV_per_atom": 0.89, "unenhanced_sommerfeld_coefficient_mJ_per_K2_per_mol_of_atoms": 2.09, "density_g_per_cm3": 8.85, "volume_Å3_per_atom": 19.48, "magnetic_order": "none", "formation_energy_with_spin_orbit_eV_per_atom": 0.032, "band_gap_with_spin_orbit_eV": 0.0, "states_at_fermi_level_with_spin_orbit_per_eV_per_atom": 0.88, "dimensions_of_bonding": 3, "is_polar": false, "nearest_neighbours_Å": {"Ti–Ti": 2.92, "Hf–Ti": 2.98}, "neighbours": {"Hf": "8 Ti at 2.98 to 3.22 Å and 4 Hf (2 at 3.05 and 2 at 3.11 Å) [anticuboctahedron]", "Ti1": "9 Hf (6 at 3.00 and 3 at 3.08 Å) and 3 Ti at 3.13 Å [anticuboctahedron]", "Ti2": "7 Ti (2 at 2.92, 4 at 2.93 and 1 at 3.13 Å) and 5 Hf at 2.98 to 3.22 Å [anticuboctahedron]"}, "lowest_mixture_of_other_formulas": [{"formula": "HfTi2", "space_group": "P6/mmm", "share_of_atoms": 0.857, "formation_energy_eV_per_atom": -0.017, "structure_is_from": "OQMD"}, {"formula": "Hf", "share_of_atoms": 0.143}], "energy_above_that_mixture_meV_per_atom": 50}, "structure": {"cell": {"a": 8.102, "c": 4.798}, "sites": [["Hf", "6h", 0.4663, 0.0958, 0.25], ["Ti", "2c", "1/3", "2/3", 0.25], ["Ti", "6h", 0.0471, 0.8196, 0.25]], "relaxed_in": "r²SCAN", "before_relaxation": {"source": "a calculated one from the Open Quantum Materials Database", "space_group": "P6_3/m", "cell": {"a": 8.08, "c": 4.795}, "sites": [["Hf", "6h", 0.4648, 0.0954, 0.25], ["Ti", "2c", "1/3", "2/3", 0.25], ["Ti", "6h", 0.0463, 0.8206, 0.25]]}}, "notes_on_the_results": {"notes": ["The relaxed crystal is itself among the listed phases, one from OQMD.", "No lower state came from starting with parallel or opposed spins."]}, "run_times": {"relaxation_and_ground_state": ["The learned potential PET-MAD, first guess at the structure, which DFT may not use (14 atoms): 17 s on 4 vCPUs (AMD EPYC).", "r²SCAN single point, 3 runs (14 atoms): from 22 s (200 k-points, light settings) to 33 s (288 k-points, light settings) on 4 vCPUs (Intel Xeon), summing to 86 s.", "r²SCAN single point, 7 runs: from 17 s (14 atoms, 200 k-points, spin-polarised, light settings) to 3.8 min (28 atoms, 144 k-points, spin-polarised, light settings) on 16 vCPUs (Intel Xeon), summing to 6.5 min.", "r²SCAN relaxation (14 atoms, 200 k-points, 5 steps): 19 s on 16 vCPUs (Intel Xeon).", "r²SCAN single point with band energies (14 atoms, 200 k-points, bands at 108 k-points): 20 s on 16 vCPUs (Intel Xeon).", "r²SCAN single point with density of states (14 atoms, 96 k-points, 768-point k-mesh for the density of states): 26 s on 16 vCPUs (Intel Xeon).", "r²SCAN+SOC single point with density of states (14 atoms, 96 k-points, 768-point k-mesh for the density of states): 53 s on 16 vCPUs (Intel Xeon).", "Together these used 2.4 vCPU-hours."]}}